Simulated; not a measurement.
{"title": "Hydrogen transfer between ligands, on hydroxylated anatase TiO₂(001), with 4.7 terminal OH per nm²: first Ti(NMe₂)₄ binds at O–H and loses NMe₂ as HNMe₂; and in this step one grafted NMe₂ takes a hydrogen from another and leaves as HNMe₂", "sort": "hydrogen transfer between ligands", "process": "Steps of this sort occur in a precursor's thermal decomposition, as in chemical vapour deposition. These molecules and this surface are one of many combinations that were calculated for comparison, and need not be a working process.", "equation": "O–Ti(NMe₂)₃* → O–Ti(NMe₂)(NMeCH₂)* + HNMe₂", "notation": "A star marks what is bound to the surface. The atoms before a grafted atom count the surface's hydrogens that its ligands have taken, and it may be bonded to more. NMe₂ is dimethylamido.", "surface": "hydroxylated anatase TiO₂(001), with 4.7 terminal OH per nm², carrying the product of O–H* + Ti(NMe₂)₄ → O–Ti(NMe₂)₃* + HNMe₂. Its Ti atom is bonded to one O of the face's own", "molecules": ["Ti(NMe₂)₄, tetrakis(dimethylamido)titanium (TDMAT)", "HNMe₂, dimethylamine"], "series": [{"series": "on several surfaces: first Ti(NMe₂)₄ binds at X–H and loses NMe₂ as HNMe₂; and in this step one grafted NMe₂ takes a hydrogen from another and leaves as HNMe₂", "what_changes": "the surface", "here": "hydroxylated anatase TiO₂(001), with 4.7 terminal OH per nm²"}], "method": {"slab": "The slab was cut from the bulk crystal, with 4 trilayers, of which the lowest 2 are held. Split water has opened every third row of its Ti–O–Ti bridges, at places that were sought with the learned potential PET-MAD and ranked in r²SCAN+rVV10. Its back has the same ending, which is held too. The cell has r²SCAN+rVV10's own lattice constants. The spacing of the opened rows is this cell's, and the slab leaves out the real clean face's reconstruction. One OH in six gives no hydrogen bond. For this record DFT relaxed all but the 63 held atoms of the slab's 153 (Ti₃₇C₆H₂₉N₃O₇₈), in a periodic cell of 11.33 by 11.33 Å at 90° (1.28 nm²) that is 30 Å high.", "dft": "Plane-wave PAW DFT in our DFT code, with a cutoff of 540 eV (around which the plane waves fade out), a 2×2 mesh of k-points shifted from Γ by 0.5 and 0.5 of a step, Gaussian smearing of 0.01 eV and a dipole correction. Each gas is one molecule in a box, at the same cutoff. Structures were converged on r²SCAN+rVV10's own forces, to 0.03 eV/Å unless a doubt says otherwise, by our optimiser, in which a learned potential only chooses the next point. Each energy is then a single point with a search for lower electronic states, magnetic ones included. The values in HSE06-D3(BJ), rev-vdW-DF2 and RPBE are such single points on r²SCAN+rVV10's structures, and not those methods' own minima or saddles. RPBE has no dispersion term, so can put a state that dispersion binds, as it does a large adsorbed molecule, far too high.", "search": "Paths were searched with the potential PET-MAD (PET-MAD-S 1.6, learned from r²SCAN without spin), with D3(BJ) added. From 6 choices of reacting atoms it relaxed 224 poses with the bonds half made, tried to climb from 32 of them to saddles, and drove the bonds from 20 other starts, and found 52 paths, repeats included. The choices were of these sorts: from a CH₃ bonded to one N; from a CH₃ bonded to one N and one Ti. A second learned potential made 167 further searches for saddles. 7 of the lowest paths were then tried in DFT. The record gives one that runs downhill from the gas if there is one, and otherwise the lowest, preferring those without side reactions. Each saddle has a negative curvature in DFT, and was followed down on both sides. A lower path, or another reaction altogether, may exist.", "zero_point_terms": "They are harmonic, from the vibrations of 17 atoms at and around the reacting bonds, with all the others held. Each is for r²SCAN+rVV10's own states, and needn't suit a method whose value is between others."}, "known_errors": ["This sort of step hasn't been checked against measurements. Where 17 of our saddles' energies from the gas were set against experiments, mostly for small molecules on silicon and metals, r²SCAN+rVV10 was off by 0.38 eV on average (70% of their mean size), and too low in 16. On the same structures the error was 0.30 eV (55%) in rev-vdW-DF2, 0.28 eV (51%) in RPBE.", "In 97 random steps of this kind, searched with one potential, a second search with twice the tries found a path more than 0.1 eV lower, or one with no barrier, in 16, where barriers averaged 0.9 eV. Three slower ones hadn't ended, and neither search can find a mechanism that wasn't among its routes.", "On our structures, mostly of non-metals, VASP's single points repeated 133 of r²SCAN+rVV10's barriers to 0.008 eV on average (1% of their mean size), and 159 reaction energies to 0.012 eV (1%). A finer k-mesh moved such values by under 0.01 eV on average (under 1%), and by 0.17 eV at most.", "Energies are electronic ones, extrapolated to no smearing, with no zero-point, thermal or entropy terms and no spin–orbit coupling. They hold for this slab and coverage, and the slab's size wasn't varied for this case."], "doubts": ["Some of these results are doubtful; see the notes after them."], "reacting_bonds": {"site_and_mechanism": "from a CH₃ bonded to one N", "bonds_to_form": ["H151–N137", "Ti126–C147"], "bonds_to_break": ["C147–H151"], "bonds_free_to_break_or_stay": ["Ti126–N137"]}, "outcome": "One saddle was found on the path. The path's largest rise is from the surface before the step to the products apart.", "values": [{"quantity": "barrier", "definition": "The energy of the saddle less that of the surface before the step.", "eV": {"r²SCAN+rVV10": 1.62, "HSE06-D3(BJ)": 1.6, "rev-vdW-DF2": 1.57, "RPBE": 1.62}, "agreement": "The slab's 3 methods with dispersion span 0.05 eV, or 3% of r²SCAN+rVV10's value.", "zero_point_term_to_add_eV": {"r²SCAN+rVV10": -0.11}}, {"quantity": "reverse barrier", "definition": "The energy of the saddle less that of the path's end.", "eV": {"r²SCAN+rVV10": 0.61, "HSE06-D3(BJ)": 0.68, "rev-vdW-DF2": 0.57, "RPBE": 0.66}, "agreement": "The slab's 3 methods with dispersion span 0.11 eV, or 18% of r²SCAN+rVV10's value.", "zero_point_term_to_add_eV": {"r²SCAN+rVV10": -0.14}}, {"quantity": "largest rise", "definition": "Each method's own largest rise from one state to a later one, between the reactants and the products, among the states that it calculated. In r²SCAN+rVV10 it's from the surface before the step to the products apart.", "eV": {"r²SCAN+rVV10": 2.51, "HSE06-D3(BJ)": 2.34, "rev-vdW-DF2": 2.4, "RPBE": 1.62}, "agreement": "The slab's 3 methods with dispersion span 0.17 eV, or 7% of r²SCAN+rVV10's value.", "zero_point_term_to_add_eV": {"r²SCAN+rVV10": -0.06}}, {"quantity": "reaction energy", "definition": "The energy of the products apart less that of the surface before the step. It's negative where the step releases energy. The surface after was relaxed from this path's end, and may not be in its lowest form.", "eV": {"r²SCAN+rVV10": 2.51, "HSE06-D3(BJ)": 2.34, "rev-vdW-DF2": 2.4, "RPBE": 1.48}, "agreement": "The slab's 3 methods with dispersion agree on the sign, and span 0.17 eV, or 7% of r²SCAN+rVV10's value. RPBE, without dispersion, has the same sign as r²SCAN+rVV10.", "zero_point_term_to_add_eV": {"r²SCAN+rVV10": -0.06}}, {"quantity": "reaction energy to the lowest product found", "definition": "The same equation's energy, to the lowest product of a separate search over sites and conformers, which a learned potential proposed and DFT relaxed. No path to that product was calculated. This case's series take this value. Its route or site, before it relaxed: from a CH₃ bonded to one N and one Ti. In it Ti126 is bonded to O119, N137, O118 and N146; C145 is bonded to H150, H149 and N146.", "eV": {"r²SCAN+rVV10": 1.67, "HSE06-D3(BJ)": 1.97, "rev-vdW-DF2": 1.62, "RPBE": 1.16}, "agreement": "The slab's 3 methods with dispersion agree on the sign, and span 0.35 eV, or 21% of r²SCAN+rVV10's value. RPBE, without dispersion, has the same sign as r²SCAN+rVV10."}, {"quantity": "reaction energy before anything leaves", "definition": "The energy of the path's end less that of the surface before the step.", "eV": {"r²SCAN+rVV10": 1.01, "HSE06-D3(BJ)": 0.92, "rev-vdW-DF2": 0.99, "RPBE": 0.95}, "agreement": "The slab's 3 methods with dispersion agree on the sign, and span 0.09 eV, or 9% of r²SCAN+rVV10's value. RPBE, without dispersion, has the same sign as r²SCAN+rVV10.", "zero_point_term_to_add_eV": {"r²SCAN+rVV10": 0.03}}, {"quantity": "desorption energy of what leaves", "definition": "The energy of the products apart less that of the path's end. It includes the surface's relaxation afterwards, and no barrier to it was searched for.", "eV": {"r²SCAN+rVV10": 1.5, "HSE06-D3(BJ)": 1.43, "rev-vdW-DF2": 1.41, "RPBE": 0.53}, "agreement": "The slab's 3 methods with dispersion agree on the sign, and span 0.09 eV, or 6% of r²SCAN+rVV10's value. RPBE, without dispersion, has the same sign as r²SCAN+rVV10.", "zero_point_term_to_add_eV": {"r²SCAN+rVV10": -0.09}}], "rate_constants": {"about": "log₁₀ of rates in s⁻¹ over one saddle at one site, by harmonic transition-state theory. Each takes its method's energies, and r²SCAN+rVV10's quantum vibrations of the atoms that the zero-point terms cover, with those under 50 cm⁻¹ raised to that. The spread is that of the methods with dispersion. It isn't the whole error, since tunnelling, other paths, anharmonic motion and the other atoms' entropy are left out. None is given where a barrier is too low for the theory, or from a molecule that the method binds by under 3kT. They haven't been checked against measurements, and aren't rates of growth or etching.", "tables": [{"of": "From the surface before the step over the saddle. The products lie above this saddle, so the whole step can be far slower.", "rates": [{"celsius": 100, "log10_per_second": {"r²SCAN+rVV10": -8.2, "HSE06-D3(BJ)": -7.8, "rev-vdW-DF2": -7.4, "RPBE": -8.1}, "spread_in_decades": 0.8}, {"celsius": 200, "log10_per_second": {"r²SCAN+rVV10": -3.8, "HSE06-D3(BJ)": -3.6, "rev-vdW-DF2": -3.3, "RPBE": -3.8}, "spread_in_decades": 0.5}, {"celsius": 300, "log10_per_second": {"r²SCAN+rVV10": -1.0, "HSE06-D3(BJ)": -0.8, "rev-vdW-DF2": -0.5, "RPBE": -1.0}, "spread_in_decades": 0.5}, {"celsius": 400, "log10_per_second": {"r²SCAN+rVV10": 1.0, "HSE06-D3(BJ)": 1.2, "rev-vdW-DF2": 1.4, "RPBE": 1.0}, "spread_in_decades": 0.4}]}, {"of": "Backwards from the path's end over the saddle. The molecule can desorb instead, so this doesn't rank gases by how readily they react.", "rates": [{"celsius": 100, "log10_per_second": {"r²SCAN+rVV10": 6.2, "HSE06-D3(BJ)": 5.3, "rev-vdW-DF2": 6.7, "RPBE": 5.5}, "spread_in_decades": 1.4}, {"celsius": 200, "log10_per_second": {"r²SCAN+rVV10": 7.6, "HSE06-D3(BJ)": 6.9, "rev-vdW-DF2": 8.0, "RPBE": 7.0}, "spread_in_decades": 1.1}, {"celsius": 300, "log10_per_second": {"r²SCAN+rVV10": 8.5, "HSE06-D3(BJ)": 7.9, "rev-vdW-DF2": 8.8, "RPBE": 8.0}, "spread_in_decades": 0.9}, {"celsius": 400, "log10_per_second": {"r²SCAN+rVV10": 9.2, "HSE06-D3(BJ)": 8.6, "rev-vdW-DF2": 9.4, "RPBE": 8.7}, "spread_in_decades": 0.8}]}]}, "states": {"about": "All of these are r²SCAN+rVV10's, unless a key names another method. An atom's number is its place in the cell, and a bonded neighbour is any atom within about 1.3 times the sum of the covalent radii, which at a saddle can be a mere contact. Energies count from the surface before the step, with any arriving gas far away. An imaginary wavenumber is from DFT's curvature along a direction that the optimiser's model gave, so its size is a lower limit. Stiff vibrations are the harmonic ones above 1300 cm⁻¹, of the atoms around the reacting bonds alone. A slab's gap and edges are those of the whole thin slab at its k-points, surface states and underside included, so they aren't the material's own. Those points omit Γ, so they can overstate even the slab's gap, and serve only to compare states. Where a molecule has no bound empty level, its LUMO is a state of its box. The dipole is the whole cell's, and is positive where its positive end is on top.", "in_order": [{"state": "the surface before the step", "is": "a minimum", "energy_eV": 0.0, "lengths_Å": {"H151–N137": 3.02, "Ti126–C147": 3.06, "C147–H151": 1.09, "Ti126–N137": 1.88}, "bonded_neighbours_Å": {"Ti126": "N146 1.88, N128 1.88, N137 1.88, O119 1.95", "N137": "C136 1.44, C138 1.45, Ti126 1.88", "C147": "H151 1.09, H152 1.10, H153 1.10, N146 1.44", "H151": "C147 1.09"}, "bader_charges_e": {"Ti126": 2.07, "N137": -1.21, "C147": 0.41, "H151": 0.01}, "gap_eV": {"r²SCAN+rVV10": 1.12, "HSE06-D3(BJ)": 2.07}, "band_edges_from_the_vacuum_eV": {"r²SCAN+rVV10": {"highest_filled": -5.37, "lowest_empty": -4.25}, "HSE06-D3(BJ)": {"highest_filled": -6.0, "lowest_empty": -3.93}}, "dipole_e_Å": 0.47}, {"state": "the path's start", "is": "a minimum", "energy_eV": -0.01, "lengths_Å": {"H151–N137": 3.08, "Ti126–C147": 3.07, "C147–H151": 1.09, "Ti126–N137": 1.89}}, {"state": "the saddle", "is": "a saddle", "energy_eV": 1.62, "lengths_Å": {"H151–N137": 1.27, "Ti126–C147": 2.22, "C147–H151": 1.55, "Ti126–N137": 2.08}, "angles_deg": {"C147–H151–N137": 150, "Ti126–N137–H151": 64, "H151–C147–Ti126": 57, "N137–Ti126–C147": 79}, "imaginary_wavenumber_per_cm": 1298, "bonded_neighbours_Å": {"Ti126": "N146 1.84, N128 1.87, N137 2.08, H151 1.91, O119 1.95, C147 2.22", "N137": "H151 1.27, C136 1.46, C138 1.46, Ti126 2.08", "C147": "H152 1.10, H153 1.10, N146 1.43, Ti126 2.22", "H151": "N137 1.27, Ti126 1.91"}, "bader_charges_e": {"Ti126": 2.03, "N137": -1.2, "C147": 0.07, "H151": 0.33}, "gap_eV": {"r²SCAN+rVV10": 0.48, "HSE06-D3(BJ)": 1.37}, "dipole_e_Å": 0.37}, {"state": "the path's end", "is": "a minimum", "energy_eV": 1.01, "lengths_Å": {"H151–N137": 1.02, "Ti126–C147": 2.1, "C147–H151": 2.76, "Ti126–N137": 2.24}, "bonded_neighbours_Å": {"Ti126": "N146 1.85, N128 1.90, N137 2.24, O119 1.94, C147 2.10", "N137": "H151 1.02, C136 1.48, C138 1.48, Ti126 2.24", "C147": "H153 1.10, H152 1.10, N146 1.41, Ti126 2.10", "H151": "N137 1.02"}, "bader_charges_e": {"Ti126": 1.98, "N137": -1.1, "C147": 0.07, "H151": 0.38}, "gap_eV": {"r²SCAN+rVV10": 0.33, "HSE06-D3(BJ)": 1.26}, "dipole_e_Å": 0.54}, {"state": "the surface after the step", "is": "a minimum", "lengths_Å": {"Ti126–C147": 2.05}, "stiff_vibrations_per_cm": [1458, 2990, 3076], "bonded_neighbours_Å": {"Ti126": "N146 1.84, N128 1.88, O119 1.91, C147 2.05", "C147": "H152 1.09, H153 1.10, N146 1.44, Ti126 2.05"}, "bader_charges_e": {"Ti126": 1.96, "C147": 0.01}, "gap_eV": {"r²SCAN+rVV10": 0.62, "HSE06-D3(BJ)": 1.57}, "band_edges_from_the_vacuum_eV": {"r²SCAN+rVV10": {"highest_filled": -5.17, "lowest_empty": -4.55}, "HSE06-D3(BJ)": {"highest_filled": -5.81, "lowest_empty": -4.24}}, "dipole_e_Å": 0.26}, {"state": "the leaving gas", "is": "a molecule of C₂H₇N", "lengths_Å": {"H151–N137": 1.01}, "bonded_neighbours_Å": {"N137": "H151 1.01, C138 1.45, C136 1.45", "H151": "N137 1.01"}, "bader_charges_e": {"N137": -1.03, "H151": 0.34}, "homo_lumo_gap_eV": {"r²SCAN+rVV10": 5.15, "HSE06-D3(BJ)": 5.6}}]}, "structures": {"about": "Positions in Å of the reacting groups and the atoms that hold them, with the vacuum along +z. The slab is periodic in its plane, so two bonded atoms may be printed a cell apart. The minima and saddles are r²SCAN+rVV10's.", "the path's start": "O119 7.53 5.14 17.09; Ti126 7.20 5.66 18.94; N128 6.82 4.05 19.82; C136 4.42 6.70 19.65; N137 5.77 6.88 19.16; C138 6.04 8.27 18.82; H139 4.23 5.65 19.88; H140 3.68 7.03 18.90; H141 4.25 7.29 20.56; H142 7.08 8.39 18.49; H143 5.39 8.62 18.02; H144 5.89 8.92 19.69; N146 8.75 6.38 19.74; C147 9.05 7.59 20.46; H151 8.14 8.16 20.64; H152 9.51 7.36 21.43; H153 9.75 8.22 19.90", "the saddle": "O119 7.53 5.15 17.09; Ti126 7.24 5.74 18.93; N128 6.85 4.17 19.87; C136 4.34 6.79 19.61; N137 5.71 7.11 19.23; C138 5.86 8.50 18.82; H139 4.27 5.75 19.95; H140 3.66 6.92 18.77; H141 4.00 7.44 20.43; H142 6.92 8.74 18.68; H143 5.35 8.68 17.87; H144 5.45 9.18 19.57; N146 8.84 6.39 19.57; C147 8.04 6.93 20.63; H151 6.57 7.03 20.16; H152 8.18 6.45 21.60; H153 8.12 8.02 20.72", "the path's end": "O119 7.46 5.11 17.07; Ti126 7.69 5.38 18.97; N128 7.14 3.88 19.99; C136 4.75 6.28 19.82; N137 6.11 6.82 19.65; C138 6.08 8.09 18.90; H139 4.79 5.42 20.49; H140 4.36 5.97 18.86; H141 4.08 7.04 20.24; H142 7.09 8.49 18.82; H143 5.69 7.90 17.90; H144 5.44 8.83 19.40; N146 9.49 5.39 19.39; C147 9.12 6.70 19.77; H151 6.50 7.03 20.57; H152 9.17 6.92 20.85; H153 9.52 7.52 19.16"}, "notes_on_the_results": {"doubts": ["The prepared surface is metastable. In r²SCAN+rVV10 the step before also gave a product 0.73 eV lower, in which a further proton or ligand had moved.", "The program warned of the lowest product in HSE06-D3(BJ) (gap may close).", "This path's product lies 0.8 eV above the lowest that was found in r²SCAN+rVV10, so the rise to it is this path's alone, and the step's may be far lower."]}, "run_times": ["search for the lowest product with the learned potential PET-MAD and D3(BJ), 2 runs (153 to 163 atoms): 786 to 810 s each on 16 vCPUs (AMD EPYC, Intel Xeon).", "first guesses at the step's saddles with the learned potential PET-MAD and D3(BJ), 2 runs (153 to 163 atoms): 629 to 971 s each on 16 vCPUs (AMD EPYC, Intel Xeon).", "relaxations with a learned potential, and not DFT, 2 runs (143 to 153 atoms): 28 to 48 s each on one shared H100.", "checks of the proposed structures with the learned potential PET-MAD and D3(BJ), 3 runs (153 to 163 atoms): 94 to 540 s each on 8 vCPUs (AMD EPYC, Intel Xeon).", "r²SCAN+rVV10 relaxation in our DFT code, with the learned potential PET-MAD choosing the steps, 12 runs (126 to 153 atoms): 74 to 2,019 s each on 16 vCPUs (AMD EPYC, Intel Xeon).", "r²SCAN+rVV10 single point in our DFT code, with a search for lower electronic states, 16 runs (126 to 153 atoms): 214 to 1,374 s each on 16 vCPUs (AMD EPYC, AMD EPYC 9755, Intel Xeon, Intel Xeon 6975P-C).", "r²SCAN+rVV10 relaxation of a molecule in our DFT code, with the learned potential PET-MAD choosing the steps (37 atoms): 52 s on 16 vCPUs (AMD EPYC).", "r²SCAN+rVV10 single point of a molecule in our DFT code, with a search for lower electronic states (37 atoms): 44 s on 16 vCPUs (AMD EPYC).", "search for the step's paths with the learned potential PET-MAD and D3(BJ) (153 atoms): 4,096 s on 16 vCPUs (AMD EPYC).", "searches for saddles and their ends with a learned potential, and not DFT, 3 runs (153 atoms): 39 to 123 s each on one shared H100.", "turning groups about their bonds, with no energies: 4 s on 4 vCPUs (AMD EPYC).", "r²SCAN+rVV10 search for saddles and their ends in our DFT code, with the learned potential PET-MAD choosing the steps (153 atoms): 9,375 s on 16 vCPUs (AMD EPYC).", "r²SCAN+rVV10 relaxation of a molecule in our DFT code, with the learned potential PET-MAD choosing the steps, 2 runs (10 atoms): 30 to 32 s each on 8 vCPUs (AMD EPYC).", "r²SCAN+rVV10 single point of a molecule in our DFT code, with a search for lower electronic states, 2 runs (10 atoms): 26 to 79 s each on 8 vCPUs (AMD EPYC, Intel Xeon).", "rev-vdW-DF2 single point in our DFT code, with a search for lower electronic states, 2 runs (143 to 153 atoms): 368 to 424 s each on 16 vCPUs (AMD EPYC).", "RPBE single point in our DFT code, with a search for lower electronic states, 2 runs (143 to 153 atoms): 179 to 499 s each on 16 vCPUs (AMD EPYC).", "HSE06-D3(BJ) single point in our DFT code, with a search for lower electronic states (143 atoms): 62 s on one H100.", "rev-vdW-DF2 single point of a molecule in our DFT code, with a search for lower electronic states (10 atoms): 26 s on 8 vCPUs (AMD EPYC).", "RPBE single point of a molecule in our DFT code, with a search for lower electronic states (10 atoms): 16 s on 8 vCPUs (AMD EPYC).", "HSE06-D3(BJ) single point of a molecule in our DFT code, with a search for lower electronic states (10 atoms): 31 s on 8 vCPUs (AMD EPYC).", "HSE06-D3(BJ) single point in our DFT code, with a search for lower electronic states (153 atoms): 39 s on one H200.", "rev-vdW-DF2 single points on 3 structures in our DFT code, with a search for lower electronic states (153 atoms): 1,263 s on 16 vCPUs (AMD EPYC).", "RPBE single points on 3 structures in our DFT code, with a search for lower electronic states (153 atoms): 1,876 s on 16 vCPUs (Intel Xeon).", "HSE06-D3(BJ) single points on 3 structures in our DFT code, with a search for lower electronic states (153 atoms): 120 s on one H100.", "r²SCAN+rVV10 force constants by finite differences in our DFT code, 4 runs (143 to 153 atoms): 1,755 to 3,973 s each on 16 vCPUs (AMD EPYC, Intel Xeon).", "r²SCAN+rVV10 force constants by finite differences in our DFT code (10 atoms): 254 s on 8 vCPUs (Intel Xeon)."]}